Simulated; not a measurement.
{"formula": "MgV2Rh3", "space_group": "P4/mmm", "property": "magnetic ground state among collinear orders", "method": {"name": "r²SCAN", "program": "dft", "known_error": "On metals of V to Ni other than oxides and halides in our tests, it told rightly whether a magnet has a net moment or is an antiferromagnet in 82 of 96, made strong magnets' net moments 14% too large on average, and gave moments to 13 of 22 that have no magnetic order. Its competing phases and elements may have used any of our builds. Put on one zero, their energies agreed within 0.13 meV per atom in nine of ten, but about one magnetic run in fifty ended in another state."}, "notes": ["The moments are spins alone, and a site's is that within a sphere whose radius is about 0.4 of its atom's shortest bond.", "A label such as Rh2 counts that element's sites, in the structure's order.", "Plain r²SCAN's moments in the antiferromagnetic metals that we tested were about right where the measured ones are large, but 1 to 2 μB too high where those are about 2 μB or less. Plain r²SCAN also gives moments, small or large, to many metals that have no magnetic order."], "caution": "Some of these results are doubtful; see the notes after them.", "values": {"magnetic_order": "antiferromagnetic", "kind_of_order_is_decided_in_this_method": true, "net_moment_μB_per_formula_unit": 0.0, "site_moments_μB": {"V": [1.01, -1.01], "Rh2": [0.06, -0.06]}, "list_of_orders": [{"order": "the ground state's order (spins opposed in none of the V–V pairs at 2.87 Å, all at 3.48 Å and none at 6.81 Å)", "energy_meV_per_magnetic_atom": -13.4}, {"order": "spins opposed in none of the V–V pairs at 2.87 Å, none at 3.48 Å and all at 6.81 Å", "energy_meV_per_magnetic_atom": -13.3}, {"order": "spins opposed in none of the V–V pairs at 2.87 Å, all at 3.48 Å and all at 6.81 Å", "energy_meV_per_magnetic_atom": -12.0}, {"order": "parallel spins", "energy_meV_per_magnetic_atom": 0}]}, "structure": {"cell": {"a": 2.861, "c": 10.321}, "sites": [["Mg", "1a", 0, 0, 0], ["V", "2g", 0, 0, 0.3313], ["Rh", "1d", 0.5, 0.5, 0.5], ["Rh", "2h", 0.5, 0.5, 0.1804]], "relaxed_in": "r²SCAN", "starting_structure": "a calculated one from the Alexandria database"}, "ground_state": {"method": "r²SCAN", "program": "dft", "energy_above_hull_meV_per_atom": 38}, "notes_on_the_results": {"notes": ["By their coarse meshes of k-points, the list's energies can be several meV off.", "Spins are parallel out to 2.86 Å, and opposed in all of the V–V pairs at 3.48 Å and in none at 4.05 Å. The spins form (001) layers 3.5 to 6.8 Å apart, two up and two down.", "This is the lowest state found from 13 collinear starts. The list's distances and energies, per V, are from rougher runs with fewer k-points, on the structure relaxed from parallel spins. With the two compared states relaxed and with the full k-points, this state lies 6.5 meV per V below parallel spins. The list leaves out further states, from +28 up."]}}